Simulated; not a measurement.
{"step": "AlH2(dmap)* → AlH(dmap)* + H*", "abbreviations": {"dmap": "1-dimethylamino-2-propoxide, C5H12NO"}, "face": "Ni₂Al₃(10-11)", "about": "Part of a network of reactions for the thermal atomic layer deposition of Ni2Al3 on itself. The slab was cut from the crystal at rev-vdW-DF2's lattice (a = 4.023, c = 4.895 Å), and is 8.5 Å thick, with its lowest 56% of atoms held and Al outermost. In rev-vdW-DF2 it had the lowest surface energy of 27 endings of 9 low-index faces that aren't polar, each in its smallest cell, at chemical potentials midway between those of the film's equilibria with its two neighbouring solids. In rev-vdW-DF2's tests of this slab with Cl, CO and an adatom, a finer k-mesh than the energies' moved an energy of adsorption by up to 0.01 eV (0.9%), a wider cell (where the site was the same) by 0.01 eV (0.9%), and more held layers by 0.04 eV (2.9%), where the percentages are of those energies' mean size.", "method": "Plane-wave PAW DFT in our DFT code. rev-vdW-DF2 made the structures and vibrations, from starts that learned potentials proposed, and r²SCAN+rVV10, optB88-vdW and RPBE are single points on those structures. optB88-vdW is close kin to rev-vdW-DF2, so their agreement shows little, and RPBE has no dispersion, so it binds large fragments too weakly. A star marks what is adsorbed. Each fragment is alone in its cell on a clean face, where a film that grows is crowded and rough. Energies are electronic, with no zero-point energy unless they say so. The slab is Al60Ni30, with its lowest 50 atoms held, in a cell of 1.21 nm² by 27.5 Å, with a dipole correction. Its k-mesh is 2×2 shifted for structures and 3×3 for energies, which are extrapolated from a Gaussian smearing of 0.2 eV. Each energy had a search for lower electronic states. rev-vdW-DF2's also tested for a magnet, and the other methods have spin only where it found one. Wavenumbers are with the slab held still, so by the reduced mass the stretch of a bond to one of its atoms is too low, by up to about half where that atom is much the lighter. Reactants and products are each at their lowest found, and apart, from runs that aren't among those timed here. Free molecules and solids were relaxed in rev-vdW-DF2 too, in cells and meshes of their own, and each method has one cutoff for them and the slab. Atoms count as bonded within 1.22 times the sum of their covalent radii plus 0.1 Å, and hollows of different stacking aren't told apart.", "search": "The learned potential PET-MAD began 18 scans and 40 guesses with the bonds half made, and refined the lowest, which it also tried at 24 other places. Another learned potential climbed from 32 copies of the lowest tops. DFT tried 3 of the lowest paths, and a lower one may exist. Moves between sites and conformers are taken to be faster than the step. One calculator jumped between all these structures, which is the likely cause of any warning on its trajectory's energy.", "known_errors": ["Against 15 barriers of small molecules on Ru, Rh, Ir and NiAl, derived from measurements (three are those of functionals that match molecular beams, one of them RPBE), the mean absolute error was 0.41 eV (46% of the mean size) in rev-vdW-DF2, 0.50 (55%) in r²SCAN+rVV10, 0.35 (39%) in optB88-vdW and 0.16 (18%) in RPBE. On average rev-vdW-DF2 put the 7 from the gas 0.56 eV (77%) too low, the 5 splittings on the surface 0.29 eV (31%) too low and the 3 recombinations 0.28 eV (22%) too high. In rev-vdW-DF2, 29 differences between them of over 0.2 eV (0.87 on average) were 58% off, and 86% had the right sign. So rev-vdW-DF2 missed our pass mark (0.2 eV and 25%, with differences under 50% off and 85% right in sign). RPBE met it. Trends between faces are barely tested. No measured case had a halogen, a precursor or a large ligand, or was on Mo or a silicide.", "In all 26 whole reactions that were checked against tabulated enthalpies (of metal halides, carbonyls and RuO₄), all four methods put the way from the gaseous precursor to the film too far uphill, by a mean 1.6 to 1.9 eV a molecule (47% to 57% of the mean size). Their spread doesn't show this error, and how it's shared among the steps is unknown.", "A random 162 steps were searched again on PET-MAD alone, about three times as hard and from another seed. In rev-vdW-DF2 its top was over 0.1 eV lower (about 14% of a typical barrier) in 24, and that much higher in 11. Only 10 of the lower ones were converged saddles that lead to the products, and those were at most 0.5 eV lower.", "As a test of the program alone, VASP made r²SCAN+rVV10 single points on the same structures for 1099 steps of smaller fragments without spin. Its barriers differed from our DFT code's by a mean 0.004 eV (0.6% of their mean size), and by at most 0.03."], "outcome": "The top is a saddle that was converged on DFT's forces, with a negative curvature along its mode. DFT relaxations from its two sides gave the structures before and after it. Those could stop at 0.05 eV/Å, so either may be a shelf and no true minimum.", "top_above_the_reactants_eV": {"rev-vdW-DF2": 0.53, "r²SCAN+rVV10": 0.65, "optB88-vdW": 0.54, "RPBE": 0.48, "range": "0.17 eV, 31% of their mean size (0.12 eV without RPBE)"}, "top_above_the_free_molecule_eV": {"rev-vdW-DF2": -2.02, "r²SCAN+rVV10": -2.27, "optB88-vdW": -2.0, "RPBE": -0.92, "range": "1.35 eV, 75% of their mean size (0.27 eV without RPBE)", "signs": "agree"}, "reaction_energy_eV": {"rev-vdW-DF2": 0.13, "r²SCAN+rVV10": 0.25, "optB88-vdW": 0.08, "RPBE": 0.02, "range": "0.23 eV, 192% of their mean size (0.17 eV without RPBE)", "signs": "too near zero to tell"}, "rates": {"about": "By transition-state theory, at kT/h over the highest in free energy of the top and the two sides, with no tunnelling, diffusion or count of equivalent paths. Where two fragments meet, a constant is per site, and is to be multiplied by both coverages. The adsorbate's atoms vibrate harmonically on a rigid slab, with imaginary modes and those under 50 cm⁻¹ raised to that, which understates the entropy of what is loosely bound.", "°C": [200, 300, 400], "forward": {"rev-vdW-DF2_zero_point_change_to_the_top_eV": -0.09, "rev-vdW-DF2_prefactor_over_the_top_at_300_°C_per_s": "1.3e+13", "log10_rate_constant_per_s": {"rev-vdW-DF2": [8.4, 9.3, 9.9], "r²SCAN+rVV10": [7.1, 8.2, 9.0], "optB88-vdW": [8.2, 9.1, 9.8], "RPBE": [8.8, 9.6, 10.2], "range": [1.7, 1.4, 1.2], "range_without_RPBE": [1.3, 1.1, 0.9]}}, "backward": {"rev-vdW-DF2_zero_point_change_to_the_top_eV": -0.03, "rev-vdW-DF2_prefactor_over_the_top_at_300_°C_per_s": "2.8e+12", "log10_rate_constant_per_s": {"rev-vdW-DF2": [8.6, 9.2, 9.7], "r²SCAN+rVV10": [8.6, 9.2, 9.7], "optB88-vdW": [7.8, 8.6, 9.2], "RPBE": [7.8, 8.6, 9.2], "range": [0.8, 0.6, 0.5], "range_without_RPBE": [0.8, 0.6, 0.5]}}, "from_the_gas": {"about": "Of an ideal gas that is trapped at every collision, and then either leaves or takes this step, on 15 sites a nm².", "collisions_per_site_and_s_at_10_Pa": [7100.0, 6400.0, 5900.0], "log10_chance_per_collision": {"rev-vdW-DF2": [0.0, 0.0, 0.0], "r²SCAN+rVV10": [0.0, 0.0, 0.0], "optB88-vdW": [0.0, 0.0, 0.0], "RPBE": [0.0, 0.0, 0.0], "range": [0.0, 0.0, 0.0], "range_without_RPBE": [0.0, 0.0, 0.0]}}}, "in_rev-vdW-DF2": {"apart": {"AlH2(dmap)*": "Al to 4 Al and 1 Ni; O to 1 Al; H to 1 Al (×2)", "AlH(dmap)*": "Al to 4 Al and 1 Ni; O to 1 Al; H to 1 Al", "H*": "H to 1 Al"}, "along_the_path": {"before": {"eV_against_the_top_on_the_structures_mesh": -0.54, "parting_Al1–H21_Å": 1.78, "bonded": "Al to 4 Al and 1 Ni; O to 1 Al; H to 1 Al (×2)"}, "top": {"eV_against_the_top_on_the_structures_mesh": 0.0, "parting_Al1–H21_Å": 2.82, "bonded": "Al to 4 Al and 1 Ni; O to 1 Al; H to 2 Al; H to 1 Al"}, "after": {"eV_against_the_top_on_the_structures_mesh": -0.3, "parting_Al1–H21_Å": 4.09, "bonded": "Al to 4 Al; O to 1 Al; H to 1 Al (×2)"}}, "at_the_top": {"bonds_to_the_slab_Å": {"Al1–Ni(s)": [2.53], "Al1–Al(s)": [2.61, 2.67, 2.73, 2.88], "O8–Al(s)": [1.92], "H21–Al(s)": [1.79, 2.0], "H22–Al(s)": [1.81]}, "own_bonds_Å": {"C2–C6": 1.52, "Al1–O8": 1.86, "C6–O8": 1.44, "C6–C9": 1.53, "Al1–N12": 2.09, "C9–N12": 1.49, "N12–C13": 1.49, "N12–C17": 1.48, "Al1–H22": 1.71}, "bader_charge_e": -0.98, "bader_charges_e": {"Al1": 1.64, "C2": 0.02, "C6": 0.49, "O8": -1.45, "C9": 0.28, "N12": -1.12, "C13": 0.27, "C17": 0.29}, "work_function_eV": {"clean": 3.87, "with_it": 2.48}, "d_band_centre_of_the_bonded_atoms_when_clean_eV": -2.26, "largest_move_of_a_slab_atom_Å": 0.36, "wavenumbers_cm-1": "347i 47 61 78 119 143 154 167 183 236 247 252 274 301 302 352 401 413 483 494 535 593 624 628 816 854 908 923 979 998 1054 1070 1082 1113 1145 1166 1174 1190 1225 1260 1293 1316 1352 1359 1365 1392 1413 1425 1426 1429 1439 1443 1448 1452 2872 2913 2923 2929 2934 2984 3005 3005 3008 3012 3029 3041", "structure_Å": "Al1 0.00 0.00 1.52; C2 2.81 -2.19 3.57; H3 2.80 -2.66 4.57; H4 3.25 -2.90 2.86; H5 3.46 -1.30 3.60; C6 1.41 -1.81 3.15; H7 0.79 -2.73 3.05; O8 1.42 -1.14 1.88; C9 0.76 -0.82 4.11; H10 0.56 -1.28 5.10; H11 1.46 0.02 4.25; N12 -0.49 -0.27 3.53; C13 -1.62 -1.23 3.69; H14 -1.37 -2.18 3.21; H15 -1.83 -1.39 4.76; H16 -2.51 -0.82 3.18; C17 -0.86 1.01 4.18; H18 -1.04 0.85 5.25; H19 -1.76 1.41 3.70; H20 -0.04 1.73 4.04; H21 -2.09 1.89 1.47; H22 0.75 1.53 1.70; Ni(s) -0.09 -0.21 -1.00; Al(s) -1.30 -2.07 -0.01; Al(s) -2.08 0.72 0.11; Al(s) 1.50 -1.75 0.06; Al(s) 1.08 1.88 -0.05; Al(s) -2.55 3.38 0.21"}}, "notes": ["No barrier was sought between the gas and its adsorbed state."], "run_times": ["a search for a fragment's poses with the learned potential PET-MAD (112 atoms): 870 s on 16 vCPUs (AMD EPYC).", "a search for a step's saddles with the learned potential PET-MAD (112 atoms): 751 s on 16 vCPUs (Intel Xeon).", "rev-vdW-DF2 search for a saddle and its ends in our DFT code, with the learned potential PET-MAD choosing the steps (112 atoms): 1,360 s on 16 vCPUs (Intel Xeon).", "rev-vdW-DF2 relaxation of a slab in our DFT code (90 atoms): 31 s on 16 vCPUs (AMD EPYC).", "rev-vdW-DF2 single point on a slab in our DFT code, with a search for lower electronic states, 3 runs (90 to 112 atoms): 22 to 963 s each on 16 vCPUs (AMD EPYC, Intel Xeon).", "r²SCAN+rVV10 single point on a slab in our DFT code, with a search for lower electronic states, 2 runs (90 to 112 atoms): 157 to 209 s each on 16 vCPUs (AMD EPYC, Intel Xeon).", "optB88-vdW single point on a slab in our DFT code, with a search for lower electronic states, 2 runs (90 to 112 atoms): 49 to 123 s each on 16 vCPUs (AMD EPYC, Intel Xeon).", "RPBE single point on a slab in our DFT code, with a search for lower electronic states, 2 runs (90 to 112 atoms): 47 to 205 s each on 16 vCPUs (AMD EPYC, Intel Xeon).", "searches for saddles and their ends with a learned potential, and not DFT (112 atoms): 30 s on one shared H100.", "rev-vdW-DF2 force constants of an adsorbate by finite differences in our DFT code, 4 runs (112 atoms): 389 to 2,348 s each on 16 vCPUs (AMD EPYC, Intel Xeon)."]}